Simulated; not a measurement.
{"material": "ZrPt₃ on GaAs(001)", "family": "metallic compounds on III–V and II–VI semiconductors", "design": {"semiconductor": "GaAs", "face": "(001)", "contact": "ZrPt3"}, "name": "ZrPt₃ on GaAs(001)", "semiconductor": "GaAs", "semiconductor_face": "(001)", "contact": "ZrPt3", "contact_structure": "relaxed from COD 1522858", "contact_space_group": "Pm-3m", "spin": "none, so any magnetic order is left out", "terminating_element": null, "segregated_element": null, "method": "Periodic cells of alternating semiconductor and contact, each with two interfaces and its own orientation of the contact, which takes the strain. The learned potential PET-MAD chose each cell's endings and arrangement. Our DFT code then relaxed all but the semiconductor's middle in r²SCAN (PAW, 480 eV). A barrier joins r²SCAN's Fermi level to the bulk's HSE06 band edges through the electrostatic potential in that middle, with spin–orbit coupling in the valence edge. It and the interface energy are means of the cell's two interfaces. The interface energy is against the bulk semiconductor and the strained contact, whose strain energy is the learned potential's, at the chemical potentials given, which are in the middle of any range that is left free, and against the pure element for any added atoms. That with no reservoir has each cell at the potentials that favour it least, of those that the two crystals allow. A relaxation has settled once its forces are under 0.12 eV/Å and the next step promises under 0.03 eV, or once they are under 0.35 eV/Å and two steps have gained under 0.03 eV.", "check_against_measurements": {"summary": "This method failed its comparison with measurements on such contacts. Against 47 published barriers of cleanly laid contacts on III–V crystals, nearly all pure metals and two on an antimony-covered face, it was 0.30 eV off (root mean square), and 0.19 eV too low on average. The difference between two contacts on one crystal was 0.22 eV off, which is worse than the 0.17 eV of predicting none, though the difference between two semiconductors under one metal did beat that. These compounds, the ordered alloys and interface energies are unchecked. So these values are this method's, and aren't known to be a real contact's.", "properties": {}}, "notes": ["with one cell, the barrier is that of the arrangement found, and another search could give a different one", "arsenic's chemical potential is against its layers as r²SCAN relaxed them, which lie much further apart than in grey arsenic", "every interface is clean and at 0 K; the search lets the outer 3 to 4 Å of each crystal mix, which for a reactive metal can take up most or all of the contact, as that may be only 11 Å thick", "the search is short and can miss the lowest arrangement, and the barriers have no image lowering or band bending", "the k-mesh is shifted to leave out the zone's centre, so states at a band's very edge aren't sampled; a negative barrier means that the Fermi level lies in the band, and its size is rough", "VASP supplied the band edges' small steps from the k-mesh to the true extrema, and the spin–orbit shift"], "electron_barrier_eV": 0.66, "hole_barrier_eV": 0.56, "hse06_band_gap_eV": 1.23, "interface_energy_J_per_m2": 0.6, "interface_energy_with_no_reservoir_J_per_m2": 1.57, "values_are": "means over the cells", "cells_without_a_result": 0, "barrier_standard_error_eV": 0.14, "barrier_standard_error_is": "from the 0.14 eV by which such a contact's cells usually scatter", "chemical_potentials_against_the_elements_eV": {"Ga": -0.45, "As": -0.45, "Zr": -2.22, "Pt": -0.74}, "cells": [{"contact_face": "(100)", "contact_strains_percent": [-0.3, -0.3], "area_angstrom2": 64.3, "formula": "As28Ga32Pt44Zr12", "electron_barrier_eV": 0.66, "hole_barrier_eV": 0.56, "interface_energy_J_per_m2": 0.6, "k_mesh": [4, 4, 1], "largest_force_eV_per_angstrom": 0.024, "relaxation_settled": true, "thickest_mixed_layer_angstrom": 0.0, "contact_atoms": 56, "contact_atoms_over_3.6_angstrom_from_the_semiconductors": 40, "structure_from_the_learned_potential": {"lattice_angstrom": [[8.019, 0.0, 0.0], [0.0, 8.019, 0.0], [-2.023, -1.985, 35.442]], "species": ["Pt", "Pt", "Pt", "Pt", "Zr", "Zr", "Zr", "Zr", "Pt", "Pt", "Pt", "Pt", "Pt", "Pt", "Pt", "Pt", "Ga", "Ga", "Ga", "Ga", "As", "As", "As", "As", "Ga", "Ga", "Ga", "Ga", "As", "As", "As", "As", "Ga", "Ga", "Ga", "Ga", "As", "As", "As", "As", "Ga", "Ga", "Ga", "Ga", "As", "As", "As", "As", "Ga", "Ga", "Ga", "Ga", "As", "As", "As", "As", "Ga", "Ga", "Ga", "Ga", "As", "As", "As", "As", "Ga", "Ga", "Ga", "Ga", "As", "As", "As", "As", "Ga", "Ga", "Ga", "Ga", "Pt", "Pt", "Pt", "Pt", "Pt", "Pt", "Pt", "Pt", "Zr", "Zr", "Zr", "Zr", "Pt", "Pt", "Pt", "Pt", "Pt", "Pt", "Pt", "Pt", "Pt", "Pt", "Pt", "Pt", "Pt", "Pt", "Pt", "Pt", "Zr", "Zr", "Zr", "Zr", "Pt", "Pt", "Pt", "Pt", "Pt", "Pt", "Pt", "Pt"], "cartesian_positions_angstrom": [[2.013, 1.994, -13.732], [2.013, 6.004, -13.732], [6.023, 6.004, -13.732], [6.023, 1.994, -13.732], [0.007, 8.009, -13.615], [4.017, 3.999, -13.614], [4.017, 8.009, -13.615], [0.007, 3.999, -13.614], [6.021, 8.01, -11.705], [2.011, 8.01, -11.705], [2.012, 4.0, -11.705], [6.021, 4.0, -11.704], [0.006, 6.004, -11.646], [4.015, 1.994, -11.646], [0.006, 1.994, -11.646], [4.015, 6.004, -11.646], [2.012, 1.996, -10.035], [6.022, 6.007, -10.035], [6.022, 1.996, -10.035], [2.012, 6.007, -10.035], [6.017, 4.001, -8.528], [2.008, 4.001, -8.528], [2.007, 8.011, -8.53], [6.017, 8.011, -8.529], [0.003, 4.008, -7.096], [4.012, 4.008, -7.096], [0.003, -0.002, -7.1], [4.012, -0.002, -7.1], [4.01, 6.015, -5.677], [4.01, 2.0, -5.677], [8.02, 6.015, -5.677], [8.02, 2.0, -5.677], [6.015, 2.005, -4.253], [6.015, 6.015, -4.253], [2.005, 2.005, -4.253], [2.005, 6.015, -4.253], [6.015, 4.01, -2.835], [6.015, 0.0, -2.835], [2.005, 4.01, -2.835], [2.005, 0.0, -2.835], [0.0, 0.0, -1.418], [0.0, 4.01, -1.418], [4.01, 0.0, -1.418], [4.01, 4.01, -1.418], [0.0, 2.005, 0.0], [0.0, 6.015, 0.0], [4.01, 2.005, 0.0], [4.01, 6.015, 0.0], [2.005, 6.015, 1.418], [2.005, 2.005, 1.418], [6.015, 6.015, 1.418], [6.015, 2.005, 1.418], [2.005, 0.0, 2.835], [2.005, 4.01, 2.835], [6.015, 0.0, 2.835], [6.015, 4.01, 2.835], [4.01, 4.01, 4.253], [4.01, 0.0, 4.253], [8.019, 4.01, 4.253], [8.019, 0.0, 4.253], [4.011, 6.014, 5.678], [4.01, 2.004, 5.678], [8.017, 6.014, 5.677], [8.017, 2.004, 5.677], [6.014, 2.005, 7.1], [6.014, 6.015, 7.1], [2.004, 2.005, 7.098], [2.004, 6.014, 7.098], [6.009, 4.009, 8.53], [6.009, 8.019, 8.53], [2.0, 8.018, 8.53], [1.999, 4.009, 8.53], [8.012, 4.022, 10.038], [4.003, 4.022, 10.038], [8.012, 0.012, 10.038], [4.002, 0.012, 10.038], [8.009, 2.016, 11.649], [3.999, 2.016, 11.649], [3.999, 6.026, 11.649], [8.009, 6.026, 11.649], [1.996, 4.021, 11.708], [1.996, 0.011, 11.708], [6.005, 0.011, 11.708], [6.005, 4.021, 11.708], [1.995, 6.024, 13.619], [6.005, 2.014, 13.619], [1.995, 2.014, 13.619], [6.005, 6.024, 13.619], [-0.01, 4.02, 13.733], [4.0, 4.02, 13.733], [8.01, 0.01, 13.733], [4.0, 0.01, 13.733], [4.001, 6.025, 15.717], [4.001, 2.016, 15.717], [8.011, 6.025, 15.717], [8.011, 2.016, 15.717], [1.997, 0.009, 15.71], [1.997, 4.018, 15.71], [6.007, 0.009, 15.71], [6.007, 4.018, 15.71], [4.0, 0.01, 17.722], [4.0, 4.019, 17.722], [8.01, 0.01, 17.722], [8.01, 4.019, 17.722], [1.995, 6.024, 17.722], [1.995, 2.014, 17.722], [6.004, 6.024, 17.722], [6.004, 2.014, 17.722], [4.0, 6.025, 19.732], [4.0, 2.016, 19.732], [8.01, 6.025, 19.732], [8.01, 2.016, 19.732], [1.997, 0.009, 19.727], [1.997, 4.019, 19.727], [6.006, 0.009, 19.727], [6.006, 4.019, 19.727]]}, "structure_relaxed_in_r2scan": {"lattice_angstrom": [[8.019, 0.0, 0.0], [0.0, 8.019, 0.0], [-2.019, -1.991, 35.365]], "species": ["Pt", "Pt", "Pt", "Pt", "Zr", "Zr", "Zr", "Zr", "Pt", "Pt", "Pt", "Pt", "Pt", "Pt", "Pt", "Pt", "Ga", "Ga", "Ga", "Ga", "As", "As", "As", "As", "Ga", "Ga", "Ga", "Ga", "As", "As", "As", "As", "Ga", "Ga", "Ga", "Ga", "As", "As", "As", "As", "Ga", "Ga", "Ga", "Ga", "As", "As", "As", "As", "Ga", "Ga", "Ga", "Ga", "As", "As", "As", "As", "Ga", "Ga", "Ga", "Ga", "As", "As", "As", "As", "Ga", "Ga", "Ga", "Ga", "As", "As", "As", "As", "Ga", "Ga", "Ga", "Ga", "Pt", "Pt", "Pt", "Pt", "Pt", "Pt", "Pt", "Pt", "Zr", "Zr", "Zr", "Zr", "Pt", "Pt", "Pt", "Pt", "Pt", "Pt", "Pt", "Pt", "Pt", "Pt", "Pt", "Pt", "Pt", "Pt", "Pt", "Pt", "Zr", "Zr", "Zr", "Zr", "Pt", "Pt", "Pt", "Pt", "Pt", "Pt", "Pt", "Pt"], "cartesian_positions_angstrom": [[2.01, 1.999, -13.681], [2.01, 6.009, -13.681], [6.019, 6.009, -13.681], [6.019, 1.999, -13.681], [0.005, 8.013, -13.553], [4.014, 4.004, -13.553], [4.014, 8.013, -13.553], [0.005, 4.004, -13.553], [6.019, 8.014, -11.658], [2.009, 8.014, -11.658], [2.009, 4.004, -11.658], [6.019, 4.004, -11.658], [0.005, 6.009, -11.618], [4.014, 2.0, -11.618], [0.005, 2.0, -11.618], [4.014, 6.009, -11.618], [2.009, 2.0, -10.017], [6.018, 6.009, -10.017], [6.018, 2.0, -10.017], [2.009, 6.009, -10.017], [6.017, 4.005, -8.536], [2.007, 4.005, -8.536], [2.007, 8.015, -8.536], [6.017, 8.015, -8.536], [0.002, 4.008, -7.116], [4.012, 4.008, -7.116], [0.002, -0.001, -7.116], [4.012, -0.001, -7.116], [4.011, 6.013, -5.688], [4.011, 2.004, -5.688], [8.02, 6.013, -5.688], [8.02, 2.004, -5.688], [6.015, 2.005, -4.253], [6.015, 6.015, -4.253], [2.005, 2.005, -4.253], [2.005, 6.015, -4.253], [6.015, 4.01, -2.835], [6.015, 0.0, -2.835], [2.005, 4.01, -2.835], [2.005, 0.0, -2.835], [0.0, 0.0, -1.418], [0.0, 4.01, -1.418], [4.01, 0.0, -1.418], [4.01, 4.01, -1.418], [0.0, 2.005, 0.0], [0.0, 6.015, 0.0], [4.01, 2.005, 0.0], [4.01, 6.015, 0.0], [2.005, 6.015, 1.418], [2.005, 2.005, 1.418], [6.015, 6.015, 1.418], [6.015, 2.005, 1.418], [2.005, 0.0, 2.835], [2.005, 4.01, 2.835], [6.015, 0.0, 2.835], [6.015, 4.01, 2.835], [4.01, 4.01, 4.253], [4.01, 0.0, 4.253], [8.019, 4.01, 4.253], [8.019, 0.0, 4.253], [4.007, 6.015, 5.692], [4.007, 2.005, 5.692], [8.018, 6.015, 5.692], [8.018, 2.005, 5.692], [6.012, 2.008, 7.123], [6.012, 6.018, 7.123], [2.002, 2.008, 7.123], [2.002, 6.018, 7.123], [6.01, 4.013, 8.546], [6.01, 8.023, 8.546], [2.0, 8.023, 8.546], [2.0, 4.013, 8.546], [8.013, 4.017, 10.031], [4.003, 4.017, 10.031], [8.013, 0.007, 10.031], [4.003, 0.007, 10.031], [8.012, 2.012, 11.635], [4.002, 2.012, 11.635], [4.002, 6.022, 11.635], [8.012, 6.022, 11.635], [1.997, 4.017, 11.676], [1.997, 0.007, 11.676], [6.007, 0.007, 11.676], [6.007, 4.017, 11.676], [1.996, 6.022, 13.572], [6.006, 2.013, 13.572], [1.996, 2.012, 13.572], [6.006, 6.022, 13.572], [-0.009, 4.017, 13.702], [4.001, 4.017, 13.702], [8.011, 0.007, 13.702], [4.001, 0.007, 13.702], [4.001, 6.022, 15.688], [4.001, 2.013, 15.688], [8.01, 6.022, 15.688], [8.01, 2.013, 15.688], [1.996, 0.008, 15.681], [1.996, 4.018, 15.681], [6.005, 0.008, 15.681], [6.005, 4.018, 15.681], [4.0, 0.008, 17.696], [4.0, 4.018, 17.696], [8.01, 0.008, 17.696], [8.01, 4.018, 17.696], [1.996, 6.023, 17.695], [1.996, 2.013, 17.695], [6.005, 6.023, 17.695], [6.005, 2.013, 17.695], [4.0, 6.023, 19.709], [4.0, 2.013, 19.709], [8.01, 6.023, 19.709], [8.01, 2.013, 19.709], [1.995, 0.008, 19.702], [1.995, 4.018, 19.702], [6.005, 0.008, 19.702], [6.005, 4.018, 19.702]]}}], "notes_on_the_results": {"notes": ["the search could add or remove atoms at the chemical potentials given, as if from a reservoir, and the interface energy includes what that gained; had the two crystals been their only source, with pure elements left over, the same cells would give 1.57 J/m², or less if those elements reacted in turn", "the calculated gap is 0.2 to 0.4 eV narrower than the measured one"]}, "run_times": ["structure search with the learned potential PET-MAD, 3 runs (114 to 145 atoms): 564 to 933 s each on 16 vCPUs (AMD EPYC).", "r²SCAN relaxation in our DFT code (116 atoms): 93 s on 16 vCPUs (AMD EPYC).", "r²SCAN single point in our DFT code (116 atoms): 507 s on 16 vCPUs (AMD EPYC)."]}